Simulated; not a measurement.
{"formula": "CaPd2Ga", "space_group": "P6_3/mmc", "property": "relaxed structure and formation energy", "method": {"name": "r²SCAN", "program": "dft", "known_error": "On alloys and other crystals with few anions or none in our tests, it missed measured formation enthalpies by 0.05 eV per atom and volumes by 1.5% on average. Its competing phases and elements may have used any of our builds. Put on one zero, their energies agreed within 0.13 meV per atom in nine of ten, but about one magnetic run in fifty ended in another state."}, "notes": ["A learned potential took the relaxation's first steps, and DFT finished it. No distortion of lower symmetry was looked for, except any that an order of spins or orbitals brings, so the crystal may be unstable against one.", "The hull is built from a list of measured and predicted phases of these elements, in the same method. Most of those were relaxed by a learned potential and then loosely by DFT, which in a few left the potential's cell as it was.", "In our tests the cohesive energies of 22 transition metals missed by 0.4 eV per atom on average, and a compound carries its elements' errors in proportion.", "The states at the Fermi level are averaged over about 0.1 eV.", "The formation energy is relative to fcc Ca, fcc Pd (ferromagnetic in r²SCAN, unlike the real metal; the moments lower that metal by about 10 meV per Pd atom) and α-Ga."], "structure": {"cell": {"a": 4.341, "c": 9.464}, "sites": [["Ca", "2c", "1/3", "2/3", 0.25], ["Pd", "4f", "1/3", "2/3", 0.567], ["Ga", "2a", 0, 0, 0]], "relaxed_in": "r²SCAN", "before_relaxation": {"source": "a calculated one from the Alexandria database", "space_group": "P6_3/mmc", "cell": {"a": 4.386, "c": 9.451}, "sites": [["Ca", "2c", "1/3", "2/3", 0.25], ["Pd", "4f", "1/3", "2/3", 0.5698], ["Ga", "2a", 0, 0, 0]]}}, "values": {"formation_energy_eV_per_atom": -0.761, "energy_above_hull_meV_per_atom": 53, "cohesive_energy_eV_per_atom": 4.04, "band_gap_eV": 0.0, "states_at_fermi_level_per_eV_per_atom": 0.39, "unenhanced_sommerfeld_coefficient_mJ_per_K2_per_mol_of_atoms": 0.92, "density_g_per_cm3": 6.94, "volume_Å3_per_atom": 19.3, "magnetic_order": "none", "dimensions_of_bonding": 3, "is_polar": false, "nearest_neighbours_Å": {"Pd–Ga": 2.59, "Ca–Pd": 3.0}, "neighbours": {"Ca": "8 Pd (2 at 3.00 and 6 at 3.05 Å) and 6 Ga at 3.45 Å", "Pd": "3 Ga at 2.59 Å, 3 Pd at 2.81 Å and 4 Ca (1 at 3.00 and 3 at 3.05 Å)", "Ga": "6 Pd at 2.59 Å and 6 Ca at 3.45 Å [distorted icosahedron]"}, "lowest_mixture_of_other_formulas": [{"formula": "Ca2Pd3Ga", "space_group": "R-3m", "share_of_atoms": 0.5, "formation_energy_eV_per_atom": -0.809, "structure_is_from": "Alexandria"}, {"formula": "CaPd3Ga2", "space_group": "Imma", "share_of_atoms": 0.5, "formation_energy_eV_per_atom": -0.818, "structure_is_from": "our own calculations"}], "energy_above_that_mixture_meV_per_atom": 53}, "notes_on_the_results": {"notes": ["Learned potentials relaxed some other structures of this formula and put them higher, and DFT didn't calculate them. The nearest is in space group Fm-3m, and is estimated to lie about 155 meV per atom higher.", "The relaxed crystal is itself among the listed phases, one from Alexandria.", "No lower state came from starting with parallel spins."]}, "run_times": {"relaxation_and_ground_state": ["The learned potential PET-MAD, first guess at the structure, which DFT may not use (8 atoms): 14 s on 4 vCPUs (AMD EPYC).", "r²SCAN single point, 5 runs (8 atoms): from 8 s (81 k-points, spin-polarised) to 15 s (864 k-points) on 4 vCPUs (AMD EPYC), summing to 56 s.", "r²SCAN relaxation (8 atoms, 324 k-points, 5 steps): 17 s on 4 vCPUs (AMD EPYC).", "r²SCAN relaxation (8 atoms, 864 k-points, 4 steps): 8 s on 16 vCPUs (AMD EPYC).", "r²SCAN single point with band energies (8 atoms, 405 k-points, bands at 128 k-points): 23 s on 4 vCPUs (AMD EPYC).", "Together these used 9.5 vCPU-minutes."]}}